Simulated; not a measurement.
{"material": "amorphous SiO₂/largely crystalline HfO₂ with an oxide layer of 50% Ba and 50% Mg, at 10.9×10¹⁴ cations/cm²", "family": "thinner and thicker dipole layers between amorphous silica and largely crystalline hafnia", "design": {"dopant": "Ba", "codopant": "Mg", "share": 50, "cations": 12}, "added_cations_1e14_per_cm2": {"Ba": 5.44, "Mg": 5.44}, "method": "Learned potentials made this structure. NEP89 quenched the two films, and PET-MAD relaxed them, and then, with every mass set to 25 u, melted the middle of the stack at 5000 K, held it at 3200 K for 4.5 ps, cooled it to 1400 K in 9 ps and then to 100 K, and relaxed it. r²SCAN at 500 eV (PAW, Γ point, dipole correction) then relaxed it for up to 12 steps, towards 0.12 eV/Å. Atoms tagged 0 stayed where the potentials put them, and those tagged 2 moved as one body. The undoped stacks' and crystalline oxides' values were calculated beforehand in the DFT code, with the same PAW files. A threshold shift is the vacuum step of a blank, which is the same stack with a layer of HfO₂, less this stack's. The blank's layer has as many cations as this one. What HSE06 adds to the blank is taken from a blank with eight. No cell was tested for whether bonds still join the silica to the hafnia.", "check_against_measurements": "At this dose the method failed its check. With La, Al and Y, mean shifts from the blank were 0.37 V off, where predicting no shift gives 0.29, though the three came out in the measured order. From the stack with no layer, which wasn't the check's zero, they were 0.20 V off. The measured values were interpolated or scaled from other doses, and the other elements and quantities are unchecked at this one. No measured shift was compared for Ba. Measured with Mg alone, in other stacks: −0.2 V (Ritzenthaler et al., ICICDT 2015) and −0.5 V (Sato et al., VLSI Symposium 2008), both at unknown doses.", "limits": "There is no silicon channel, gate metal or fixed charge, and the layer was put at the interface by hand. The potentials have no explicit long-range electrostatics. PET-MAD's energies favour large dipoles more than r²SCAN's do, so it probably exaggerates differences between layers. The slab's free faces can set its gap. The melt's height is fixed by an assumed volume for each oxide, which the added thickness mostly repeats.", "note": "This is one small glass. Its step scatters from glass to glass by 0.6 to 1.2 V, depending on the layer, so only the mean of many is a prediction. A state's shares are as the DFT code divides it among the atoms, and another division would give other shares.", "zero_of_the_shifts": "The blank only adds HfO₂ to HfO₂, which should shift nothing, yet its vacuum step lies 0.41 ± 0.05 V from that of the stack with no layer, for an unknown cause. So the zero of these shifts is unsure by about that much, and those from the blank were mostly more negative than the measured ones.", "threshold_shift_of_all_cells_V": {"mean": -1.386, "standard_error": 0.094, "cells": 127, "mean_from_the_stack_with_no_layer": -0.976}, "r2SCAN": {"vacuum_step_hafnia_less_silica_eV": -1.612, "slab_gap_eV": 3.841, "highest_filled_state_shares": {"Si": 0.0, "O": 0.95, "Hf": 0.04, "Ba": 0.01, "Mg": 0.0}, "lowest_empty_state_shares": {"Si": 0.0, "O": 0.47, "Hf": 0.53, "Ba": 0.0, "Mg": 0.0}, "threshold_shift_V": -0.185, "largest_force_left_eV_per_angstrom": 0.07, "dopants": {"Ba": {"effective_coordination_number": 6.44, "oxygen_bond_angstrom": 2.774, "share_of_its_oxygens_on_Si": 0.54, "share_of_its_oxygens_on_Hf": 0.54}, "Mg": {"effective_coordination_number": 4.02, "oxygen_bond_angstrom": 1.999, "share_of_its_oxygens_on_Si": 0.48, "share_of_its_oxygens_on_Hf": 0.57}}, "Si_O_Si_bridges": 42, "oxygens_on_one_Si": 13, "O_O_bonds": 0}, "structure_from_the_learned_potentials": {"cell_angstrom": [10.5, 10.5, 31.0], "elements": "Si O Si O O O O Si Si Si O Si Si O O O O O Si O O O Si Si O O Si O O Si Si O Si O O O O O Si O O Si O O O O O Si Si O O O O Si Si O O O O O O Si Si O O O O Si O Si O O O Hf Hf O Hf Hf O Hf Hf O O O O O O O O O Hf Hf Hf O O O O O O O Hf Hf Hf Hf O O O O Hf O O O Hf O O Hf O O O O O Hf O O O O O Hf O O O O Hf O Hf Hf Hf Hf O O O O O Hf O O O Ba Mg O Ba O O Mg Ba O O O O O Mg Mg O Ba Ba Mg Mg Ba", "tags": "111110010000110110011101010101100001001110000101001011000001110010111011222111211211211111222111121211121212111112122212112122121112111112111221111111111111111111111111", "positions_angstrom": [[6.435, 6.936, 10.032], [7.71, 4.287, 12.792], [1.323, 3.488, 10.991], [4.97, 2.013, 10.374], [7.366, 0.515, 10.336], [4.228, 0.771, 6.386], [3.615, 0.023, 8.74], [10.365, 6.171, 10.523], [8.544, 1.323, 6.502], [1.654, 8.799, 7.006], [7.317, 7.693, 6.483], [6.32, 3.353, 6.538], [6.532, 3.34, 13.499], [6.349, 5.783, 11.177], [10.498, 6.438, 8.927], [7.128, 8.144, 10.897], [0.341, 7.395, 11.375], [3.289, 8.769, 6.837], [4.272, 9.977, 7.355], [6.988, 9.967, 12.766], [0.563, 10.134, 12.566], [7.292, 0.476, 19.405], [1.027, 1.058, 6.217], [5.793, 3.066, 9.559], [3.034, 5.487, 8.403], [7.26, 3.471, 10.276], [7.544, 6.204, 7.126], [0.601, 4.894, 11.288], [8.376, 9.32, 8.366], [7.497, 0.797, 11.939], [7.57, 4.731, 11.225], [3.107, 3.1, 7.512], [0.102, 6.146, 7.347], [7.594, 2.522, 5.953], [7.888, 10.376, 6.086], [8.84, 5.662, 10.872], [9.104, 5.886, 6.819], [1.35, 9.315, 8.548], [3.943, 10.317, 14.528], [9.941, 0.036, 10.045], [2.588, 3.24, 11.955], [2.081, 4.222, 8.047], [1.308, 1.248, 7.823], [0.946, 4.78, 7.04], [2.177, 1.953, 5.439], [0.307, 2.323, 11.505], [8.712, 1.345, 8.146], [7.385, 8.394, 12.513], [7.343, 9.203, 7.086], [6.665, 4.953, 6.545], [3.412, 0.541, 13.187], [1.139, 9.95, 5.959], [6.64, 7.497, 13.576], [4.035, 5.715, 9.66], [8.544, 0.18, 9.27], [5.803, 9.532, 7.478], [6.145, 2.661, 8.016], [0.892, 7.412, 6.698], [7.179, 6.339, 8.704], [9.058, 0.957, 12.239], [1.498, 3.519, 9.392], [0.031, 0.711, 11.383], [2.012, 0.276, 8.934], [4.918, 3.121, 5.701], [3.332, 5.844, 11.076], [10.025, 1.533, 5.857], [1.846, 0.604, 10.526], [10.113, 9.294, 13.676], [5.018, 4.473, 9.447], [3.613, 2.255, 6.212], [4.89, 7.158, 9.543], [6.991, 3.129, 15.034], [2.073, 9.619, 23.712], [9.079, 7.947, 24.842], [0.34, 5.511, 23.234], [0.111, 6.129, 21.228], [9.129, 2.655, 22.675], [7.703, 3.982, 16.799], [9.088, 4.521, 23.74], [4.508, 6.507, 17.537], [5.612, 7.725, 21.139], [7.329, 6.702, 24.97], [5.624, 7.28, 19.183], [7.467, 0.981, 22.38], [5.577, 1.555, 24.417], [9.997, 0.191, 19.197], [4.24, 9.15, 21.088], [5.444, 0.155, 15.022], [0.885, 6.243, 16.367], [3.396, 4.95, 18.397], [3.82, 0.22, 24.249], [7.321, 0.219, 24.261], [5.576, 7.956, 24.836], [2.147, 0.19, 19.704], [3.898, 3.645, 22.284], [5.464, 8.31, 16.853], [2.485, 2.617, 20.556], [3.831, 9.142, 25.552], [9.94, 8.955, 21.08], [9.079, 1.551, 24.433], [0.652, 1.657, 19.836], [0.827, 4.308, 16.956], [3.989, 4.181, 20.151], [3.84, 5.514, 23.233], [5.865, 4.326, 19.684], [2.078, 1.555, 24.414], [2.213, 6.061, 13.685], [2.068, 7.048, 23.036], [7.169, 2.64, 19.55], [3.806, 1.085, 22.421], [6.703, 2.468, 17.63], [5.316, 2.128, 20.589], [2.084, 2.655, 22.674], [5.59, 4.528, 23.729], [8.304, 4.184, 18.735], [0.318, 0.217, 24.26], [5.57, 7.047, 23.03], [3.829, 6.7, 24.973], [9.602, 4.049, 16.015], [0.325, 9.137, 25.561], [9.069, 2.118, 20.625], [3.979, 0.492, 20.334], [7.319, 9.14, 25.561], [2.89, 7.828, 17.363], [2.088, 4.525, 23.731], [0.33, 6.696, 24.979], [7.335, 3.553, 22.15], [7.344, 5.512, 23.232], [0.36, 3.61, 22.209], [5.028, 3.875, 13.488], [4.857, 10.309, 18.621], [5.578, 9.62, 23.7], [2.326, 7.16, 15.277], [8.389, 7.489, 18.923], [8.636, 10.489, 20.784], [9.006, 7.266, 20.892], [5.619, 2.598, 22.669], [2.075, 7.951, 24.841], [7.75, 9.676, 16.897], [7.256, 6.176, 21.266], [0.352, 1.111, 22.331], [9.082, 7.044, 23.034], [9.073, 9.615, 23.715], [6.647, 9.178, 18.385], [2.995, 0.28, 15.814], [2.016, 3.481, 15.738], [0.715, 2.907, 18.373], [1.048, 1.646, 14.425], [5.387, 7.664, 14.962], [6.399, 5.464, 17.115], [4.49, 2.756, 16.086], [3.715, 8.664, 14.413], [6.638, 1.933, 12.673], [7.119, 5.806, 19.083], [2.583, 8.292, 11.702], [7.235, 8.868, 20.908], [8.985, 8.351, 12.939], [0.672, 8.338, 14.47], [4.148, 6.213, 15.603], [9.425, 10.277, 14.758], [3.475, 4.838, 12.743], [7.388, 10.414, 15.127], [3.982, 5.971, 21.188], [10.047, 5.852, 13.695], [10.094, 8.886, 17.293], [3.837, 9.54, 17.154], [3.587, 1.583, 11.552], [1.888, 8.068, 20.7]]}, "structure_after_r2SCAN": {"cell_angstrom": [10.5, 10.5, 31.0], "elements": "Si O Si O O O O Si Si Si O Si Si O O O O O Si O O O Si Si O O Si O O Si Si O Si O O O O O Si O O Si O O O O O Si Si O O O O Si Si O O O O O O Si Si O O O O Si O Si O O O Hf Hf O Hf Hf O Hf Hf O O O O O O O O O Hf Hf Hf O O O O O O O Hf Hf Hf Hf O O O O Hf O O O Hf O O Hf O O O O O Hf O O O O O Hf O O O O Hf O Hf Hf Hf Hf O O O O O Hf O O O Ba Mg O Ba O O Mg Ba O O O O O Mg Mg O Ba Ba Mg Mg Ba", "tags": "111110010000110110011101010101100001001110000101001011000001110010111011222111211211211111222111121211121212111112122212112122121112111112111221111111111111111111111111", "positions_angstrom": [[6.437, 6.961, 10.015], [7.704, 4.304, 12.777], [1.322, 3.54, 10.992], [4.961, 2.068, 10.359], [7.341, 0.517, 10.298], [4.228, 0.771, 6.386], [3.615, 0.023, 8.74], [10.365, 6.216, 10.522], [8.544, 1.323, 6.502], [1.654, 8.799, 7.006], [7.317, 7.693, 6.483], [6.32, 3.353, 6.538], [6.538, 3.333, 13.458], [6.348, 5.818, 11.17], [10.498, 6.438, 8.927], [7.14, 8.177, 10.859], [0.338, 7.451, 11.356], [3.289, 8.769, 6.837], [4.272, 9.977, 7.355], [6.978, 10.004, 12.733], [0.572, 10.199, 12.532], [7.43, 0.534, 19.259], [1.027, 1.058, 6.217], [5.804, 3.105, 9.545], [3.034, 5.487, 8.403], [7.273, 3.518, 10.253], [7.544, 6.204, 7.126], [0.608, 4.946, 11.288], [8.376, 9.32, 8.366], [7.481, 0.822, 11.889], [7.572, 4.772, 11.216], [3.107, 3.1, 7.512], [0.102, 6.146, 7.347], [7.594, 2.522, 5.953], [7.888, 10.376, 6.086], [8.844, 5.709, 10.889], [9.104, 5.886, 6.819], [1.35, 9.315, 8.548], [3.933, 10.401, 14.484], [9.942, 0.044, 10.038], [2.577, 3.293, 11.968], [2.081, 4.222, 8.047], [1.308, 1.248, 7.823], [0.946, 4.78, 7.04], [2.177, 1.953, 5.439], [0.3, 2.372, 11.484], [8.712, 1.345, 8.146], [7.406, 8.44, 12.471], [7.343, 9.203, 7.086], [6.665, 4.953, 6.545], [3.396, 0.613, 13.147], [1.139, 9.95, 5.959], [6.65, 7.512, 13.492], [4.046, 5.738, 9.644], [8.544, 0.18, 9.27], [5.803, 9.532, 7.478], [6.145, 2.661, 8.016], [0.892, 7.412, 6.698], [7.179, 6.339, 8.704], [9.041, 1.001, 12.188], [1.5, 3.537, 9.396], [0.028, 0.762, 11.353], [2.012, 0.276, 8.934], [4.918, 3.121, 5.701], [3.347, 5.867, 11.061], [10.025, 1.533, 5.857], [1.836, 0.644, 10.51], [10.126, 9.384, 13.643], [5.049, 4.52, 9.406], [3.613, 2.255, 6.212], [4.894, 7.188, 9.524], [7.052, 3.004, 14.958], [2.219, 9.674, 23.54], [9.225, 8.002, 24.67], [0.486, 5.566, 23.061], [0.242, 6.17, 21.044], [9.275, 2.714, 22.511], [7.762, 4.016, 16.645], [9.234, 4.576, 23.567], [4.596, 6.565, 17.423], [5.746, 7.787, 20.981], [7.475, 6.757, 24.798], [5.75, 7.33, 19.037], [7.614, 1.036, 22.215], [5.723, 1.61, 24.244], [10.125, 0.259, 19.033], [4.364, 9.204, 20.942], [5.435, 0.243, 14.973], [0.904, 6.346, 16.328], [3.529, 4.961, 18.251], [3.966, 0.275, 24.077], [7.467, 0.274, 24.088], [5.722, 8.011, 24.663], [2.278, 0.224, 19.523], [4.037, 3.699, 22.124], [5.524, 8.378, 16.742], [2.641, 2.638, 20.389], [3.977, 9.197, 25.38], [10.09, 9.003, 20.896], [9.225, 1.606, 24.26], [0.783, 1.707, 19.691], [0.846, 4.396, 16.848], [4.142, 4.222, 20.0], [3.986, 5.569, 23.06], [6.009, 4.39, 19.538], [2.224, 1.61, 24.242], [2.211, 6.156, 13.635], [2.214, 7.104, 22.863], [7.304, 2.694, 19.404], [3.952, 1.146, 22.263], [6.778, 2.513, 17.514], [5.449, 2.186, 20.434], [2.233, 2.708, 22.514], [5.736, 4.583, 23.557], [8.433, 4.225, 18.548], [0.464, 0.272, 24.087], [5.716, 7.103, 22.857], [3.975, 6.755, 24.8], [9.659, 4.104, 15.842], [0.471, 9.192, 25.388], [9.216, 2.178, 20.467], [4.083, 0.551, 20.195], [7.465, 9.195, 25.388], [2.97, 7.873, 17.341], [2.234, 4.58, 23.558], [0.476, 6.752, 24.807], [7.48, 3.608, 21.984], [7.49, 5.567, 23.06], [0.509, 3.663, 22.042], [5.046, 3.9, 13.506], [4.978, 10.389, 18.5], [5.724, 9.675, 23.528], [2.359, 7.239, 15.221], [8.51, 7.538, 18.758], [8.776, 10.539, 20.622], [9.145, 7.319, 20.719], [5.763, 2.656, 22.505], [2.221, 8.006, 24.668], [7.816, 9.751, 16.759], [7.395, 6.228, 21.099], [0.501, 1.167, 22.16], [9.228, 7.099, 22.862], [9.219, 9.67, 23.542], [6.742, 9.248, 18.244], [2.986, 0.342, 15.773], [2.045, 3.637, 15.612], [0.814, 2.95, 18.223], [1.053, 1.764, 14.335], [5.414, 7.761, 14.869], [6.493, 5.514, 16.946], [4.494, 2.838, 16.047], [3.717, 8.747, 14.352], [6.604, 1.958, 12.588], [7.249, 5.862, 18.915], [2.601, 8.348, 11.653], [7.368, 8.926, 20.756], [8.995, 8.433, 12.926], [0.677, 8.426, 14.446], [4.184, 6.297, 15.503], [9.458, 10.406, 14.697], [3.495, 4.891, 12.751], [7.406, 10.643, 15.071], [4.123, 6.026, 21.02], [10.055, 5.934, 13.662], [10.179, 8.978, 17.136], [3.889, 9.611, 17.094], [3.572, 1.641, 11.522], [2.039, 8.073, 20.445]]}, "run_times": ["melt and quench of 2 cells with the learned potential PET-MAD, 64 runs (168 atoms): 2,081 to 5,093 s each on 4 vCPUs (AMD EPYC, Intel Xeon).", "r²SCAN relaxation, 127 runs (168 atoms): 87 to 958 s each on 16 vCPUs (AMD EPYC, Intel Xeon).", "HSE06 single point, 4 runs (168 atoms): 447 to 773 s each on 16 vCPUs (AMD EPYC, Intel Xeon)."]}